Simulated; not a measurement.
{"formula": "Na2LiMnBr6", "space_group": "P1", "property": "relaxed structure and formation energy", "method": {"name": "r²SCAN+U+rVV10 (U = 1.7 eV on Mn)", "program": "dft", "known_error": "On oxides and halides with a U in our tests, it missed measured formation enthalpies by 0.03 eV per atom and volumes by 2% on average. Its competing phases and elements may have used any of our builds. Put on one zero, their energies agreed within 0.13 meV per atom in nine of ten, but about one magnetic run in fifty ended in another state."}, "notes": ["A learned potential took the relaxation's first steps, and DFT finished it. No distortion of lower symmetry was looked for, except any that an order of spins or orbitals brings, so the crystal may be unstable against one.", "The hull is built from a list of measured and predicted phases of these elements, in the same method. Most of those were relaxed by a learned potential and then loosely by DFT, which in a few left the potential's cell as it was.", "The energies of the metals with a U, and of O₂, F₂ and Cl₂, each have a shift that is fitted to measured formation enthalpies.", "A label such as Na1 counts that element's sites, in the structure's order.", "The formation energy is relative to bcc Na, bcc Li, Mn's fitted energy and solid Br₂.", "Our list of phases has no other structure of this formula, so none was compared.", "In our tests on five chlorides and bromides, the gap in r²SCAN with a U was up to 1.5 eV too narrow.", "r²SCAN+U+rVV10 can choose the wrong magnetic order, or give one to a crystal that really has none."], "caution": "Some of these results are doubtful; see the notes after them.", "values": {"formation_energy_eV_per_atom": -1.375, "energy_above_hull_meV_per_atom": 70, "band_gap_eV": 0.35, "gap_is_direct": false, "least_direct_gap_eV": 0.42, "density_g_per_cm3": 3.72, "volume_Å3_per_atom": 26.23, "magnetic_order": "ferromagnetic", "kind_of_order_is_decided_in_this_method": true, "net_moment_μB_per_formula_unit": 4.0, "dimensions_of_bonding": 3, "is_polar": true, "nearest_neighbours_Å": {"Mn–Br": 2.49, "Li–Br": 2.54, "Na–Br": 2.83}, "neighbours": {"Na1": "6 Br at 2.85 to 3.09 Å [NaBr₆ octahedron, angles 71 to 112°]", "Na2": "6 Br at 2.83 to 3.03 Å [NaBr₆ octahedron, angles 74 to 110°]", "Li": "6 Br (4 at 2.54 to 2.67 and 2 at 3.01 to 3.11 Å) [LiBr₆ octahedron, uneven bonds, angles 82 to 104°]", "Mn": "6 Br at 2.49 to 2.79 Å [MnBr₆ octahedron, uneven bonds]", "Br1, Br2, Br4 and Br6": "1 Li at 2.54 to 2.67 Å, 1 Mn at 2.53 to 2.79 Å and 2 Na at 2.83 to 3.09 Å", "Br3 and Br5": "1 Mn at 2.49 Å, 2 Na at 2.88 to 3.03 Å and 1 Li at 3.01 to 3.11 Å"}, "shortest_distances_of_other_pairs_Å": {"Na–Mn": 3.72, "Na–Li": 3.81}, "lowest_mixture_of_other_formulas": [{"formula": "NaBr", "space_group": "Fm-3m", "share_of_atoms": 0.4, "formation_energy_eV_per_atom": -1.8, "structure_is_from": "the Materials Project"}, {"formula": "Li2MnBr4", "space_group": "Cmmm", "share_of_atoms": 0.35, "formation_energy_eV_per_atom": -1.532, "structure_is_from": "the Materials Project"}, {"formula": "MnBr2", "space_group": "P-3m1", "share_of_atoms": 0.15, "formation_energy_eV_per_atom": -1.259, "structure_is_from": "the Materials Project"}, {"formula": "Br2", "share_of_atoms": 0.1}], "energy_above_that_mixture_meV_per_atom": 70}, "structure": {"cell": {"a": 6.911, "b": 7.149, "c": 7.06, "alpha": 63.92, "beta": 62.19, "gamma": 62.54}, "sites": [["Na", "1a", 0, 0, 0], ["Na", "1a", 0.476, 0.5328, 0.4713], ["Li", "1a", 0.2545, 0.1595, 0.2766], ["Mn", "1a", 0.7881, 0.6114, 0.7915], ["Br", "1a", 0.0436, 0.8679, 0.4263], ["Br", "1a", 0.1475, 0.3756, 0.9005], ["Br", "1a", 0.4418, 0.8416, 0.6712], ["Br", "1a", 0.553, 0.337, 0.1598], ["Br", "1a", 0.6659, 0.8455, 0.0301], ["Br", "1a", 0.8981, 0.3546, 0.575]], "relaxed_in": "r²SCAN+U+rVV10 (U = 1.7 eV on Mn)", "before_relaxation": {"source": "a calculated one from the Alexandria database", "space_group": "P1", "cell": {"a": 6.984, "b": 7.28, "c": 7.287, "alpha": 64.31, "beta": 62.32, "gamma": 65.49}, "sites": [["Na", "1a", 0, 0, 0], ["Na", "1a", 0.4653, 0.5488, 0.4504], ["Li", "1a", 0.202, 0.2089, 0.2641], ["Mn", "1a", 0.7781, 0.6038, 0.795], ["Br", "1a", 0.0566, 0.8792, 0.4101], ["Br", "1a", 0.1296, 0.3891, 0.8839], ["Br", "1a", 0.4546, 0.8222, 0.682], ["Br", "1a", 0.5476, 0.3222, 0.1613], ["Br", "1a", 0.6821, 0.8288, 0.0105], ["Br", "1a", 0.8749, 0.3682, 0.5794]]}}, "notes_on_the_results": {"notes": ["Through its 6 Br, Na1 shares a face with 1 Mn, edges with 3 Li, and corners with 6 Na (Na–Br–Na 115 to 128°) and 3 Mn. Through its 6 Br, Na2 shares a face with 1 Li, edges with 3 Mn, and corners with 6 Na (Na–Br–Na 115 to 128°) and 3 Li. Through its 6 Br, Li shares a face with 1 Na, edges with 3 Na, and corners with 3 Na and 6 Mn. Through its 6 Br, Mn shares a face with 1 Na, edges with 3 Na, and corners with 3 Na and 6 Li.", "Occupations of the d shells' natural orbitals, out of 1 for each spin, with U = 1.7 eV on Mn: Mn, majority 1.00 × 3, 0.99, 0.74 and minority 0.21, 0.13, 0.05, 0.04 × 2.", "The electrons with a U may settle in several states, and this is the lowest that a search found in this cell.", "The band gap is indirect, from Γ to the zone-boundary point k = (0.5, 0, 0). Both edges of the gap belong to the majority spin. The least direct gap within one spin lies at the zone-boundary point k = (0.5, 0, 0). Here k is in the reciprocal axes of the conventional cell."]}, "run_times": {"relaxation_and_ground_state": ["The learned potential PET-OMat, first guess at the structure, which DFT may not use (10 atoms): 17 s on 4 vCPUs (Intel Xeon).", "r²SCAN+U+rVV10 single point, 21 runs (spin-polarised): from 12 s (10 atoms, 36 k-points) to 2.5 min (40 atoms, 48 k-points) on 16 vCPUs (Intel Xeon), summing to 11 min.", "r²SCAN+U+rVV10 single point, 2 runs (10 atoms, 3×3×3 k-mesh, spin-polarised, light settings): 23 to 26 s each on 4 vCPUs (Intel Xeon).", "r²SCAN+U+rVV10 search for the lowest filling of the orbitals, 2 runs (10 atoms, 12 k-points, spin-polarised, light settings): 33 to 40 s each on 4 vCPUs (Intel Xeon).", "r²SCAN+U+rVV10 relaxation (10 atoms, 80 k-points, spin-polarised, 8 steps): 60 s on 16 vCPUs (Intel Xeon).", "r²SCAN+U+rVV10 single point with band energies, 3 runs (10 atoms, 192 k-points, spin-polarised): from 34 s (bands at 15 k-points) to 76 s (bands at 258 k-points) on 16 vCPUs (Intel Xeon), summing to 2.5 min.", "Together these used 3.9 vCPU-hours."]}}